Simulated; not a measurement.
{"formula": "TiAu3Al", "space_group": "Pm-3m", "property": "magnetic ground state among collinear orders", "method": {"name": "r²SCAN", "program": "dft", "known_error": "On metals with no moment on V to Ni or in an f shell in our tests, it told rightly whether a magnet has a net moment or is an antiferromagnet in 4 of 7, gave moments to 7 of 18 that have no magnetic order, and made weak magnets' moments several times too large. Its competing phases and elements may have used any of our builds. Put on one zero, their energies agreed within 0.13 meV per atom in nine of ten, but about one magnetic run in fifty ended in another state."}, "notes": ["The moments are spins alone, and a site's is that within a sphere whose radius is about 0.4 of its atom's shortest bond.", "The values with spin–orbit coupling rest on a further run, with no atom moved and the spins started along c. All the others leave it out."], "caution": "Some of these results are doubtful; see the notes after them.", "values": {"magnetic_order": "antiferromagnetic", "kind_of_order_is_decided_in_this_method": true, "net_moment_μB_per_formula_unit": 0.0, "site_moments_μB": {"Ti": [0.54, -0.54, 0.0]}, "with_spin_orbit": {"sizes_of_spin_moments_μB": {"Ti": {"from": 0.0, "to": 0.36}}}, "without_it_on_the_same_k_points": {"sizes_of_spin_moments_μB": {"Ti": {"from": 0.0, "to": 0.46}}}, "list_of_orders": [{"order": "the ground state's order (spins opposed in all of the Ti–Ti pairs at 4.48 Å)", "energy_meV_per_magnetic_atom": -0.1}, {"order": "parallel spins (0.2 μB on Ti)", "energy_meV_per_magnetic_atom": 0}, {"order": "spins opposed in 2/3 of the Ti–Ti pairs at 4.48 Å", "energy_meV_per_magnetic_atom": 0.4}, {"order": "no moments", "energy_meV_per_magnetic_atom": 4.0}]}, "structure": {"cell": {"a": 6.345}, "sites": [["Ti", "3c", 0, 0.5, 0.5], ["Au", "1b", 0.5, 0.5, 0.5], ["Au", "8g", 0.2331, 0.2331, 0.2331], ["Al", "3d", 0.5, 0, 0]], "relaxed_in": "r²SCAN", "starting_structure": "a calculated one from the Alexandria database"}, "ground_state": {"method": "r²SCAN", "program": "dft", "energy_above_hull_meV_per_atom": 83}, "notes_on_the_results": {"notes": ["By their coarse meshes of k-points, the list's energies can be several meV off.", "Spins are opposed in all of the Ti–Ti pairs at 4.49 Å and in 1/3 at 6.34 Å. DFT often gives a metal weak moments that the real one lacks, so this one's may not be real.", "This is the lowest state found from six collinear starts. The list's distances and energies, per magnetic atom, are from rougher runs with fewer k-points, on the structure relaxed from parallel spins. With the two compared states relaxed and with the full k-points, this state lies 6.4 meV per magnetic atom below the state without moments. The atoms that count as magnetic here are 2/3 of the Ti.", "In its magnetic order, a distortion strains the crystal by up to 0.9%, which is averaged out in the structure that is given."]}}